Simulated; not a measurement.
{"formula": "Er3CuSnS7", "space_group": "P6_3", "property": "refractive index and optical absorption", "method": {"name": "r²SCAN by independent particles, moved to HSE06's gap, without excitons, local fields, phonons or spin–orbit coupling", "program": "our DFT code"}, "notes": ["The 4f electrons of Er are held in the core, so every transition from or to them is missing, and the real crystal can absorb light below these onsets.", "The onsets share the error of HSE06's gap. In our tests on 80 compounds of Cu or Ag, HSE06 missed the measured gap by 0.35 eV on average, and was usually too narrow.", "Coordinates of k are in the reciprocal axes of the conventional cell.", "The remaining notes are on the crystal's structure and ground state.", "Er is calculated as trivalent, with its 4f electrons held in the core, so their moment and levels are left out. Its PAW file is pslibrary's, regenerated with an added f projector that was set by agreement with VASP.", "r²SCAN puts Cu's and Ag's filled d levels too high, so such a compound's gap is typically 0.6 to 1.1 eV too narrow, and can close.", "The ground state's values with spin–orbit coupling are our DFT code's without it, plus the changes that VASP finds in r²SCAN, since our DFT code can't add it with our PAW files that hold 4f electrons in the core."], "structure": {"cell": {"a": 9.634, "c": 6.234}, "sites": [["Er", "6c", 0.1553, 0.3604, 0], ["Cu", "2a", 0, 0, 0.1217], ["Sn", "2b", "1/3", "2/3", 0.4358], ["S", "2b", "1/3", "2/3", 0.8182], ["S", "6c", 0.0817, 0.5592, 0.2521], ["S", "6c", 0.1191, 0.2628, 0.5859]], "relaxed_in": "r²SCAN", "starting_structure": "a calculated one from the Materials Project"}, "values": {"refractive_index_at_long_wavelengths": 2.61, "electronic_permittivity": 6.79, "refractive_index_at_589_nm": 2.78, "refractive_index_at_589_nm_by_polarisation": {"across c": 2.79, "along c": 2.77}, "birefringence_at_long_wavelengths": 0.006, "birefringence_at_589_nm": 0.019, "abbe_number": null, "onset_of_direct_absorption_at_1_per_μm_eV": 2.73, "onset_above_band_gap_eV": 0.25, "onset_of_direct_absorption_at_10_per_μm_eV": 3.19, "direct_absorption_at_589_nm_per_μm": 0, "efficiency_of_an_ideal_solar_cell_0.5_μm_thick_by_direct_absorption_percent": 7.9}, "ground_state": {"method": "r²SCAN", "program": "our DFT code", "energy_above_hull_meV_per_atom": 31, "magnetic_order_without_4f_moments": "none"}, "notes_on_the_results": {"notes": ["Every transition is moved up by 0.70 eV, which makes the least direct gap 2.49 eV, as in HSE06. That is also its band gap.", "The transition across r²SCAN's least direct gap, at a point near k = (0, 0, 0.36), is forbidden or nearly so: its Kane energy 2|p|²/m is under 0.01 eV. The first transition at that point whose mean Kane energy is 1 eV or more lies 1.43 eV higher.", "Some polarisation reaches 1 per μm at 2.69 eV, and at 2.92 eV all of them do, a spread of 0.22 eV. By axis, it is first reached at 2.69 eV across c and 2.92 eV along c.", "Up to 9 eV, the mean ε₂, smoothed, has peaks of 1.8 at 3.2 eV, 8.7 at 4.4 eV and 10 at 6.5 eV.", "The mean index rises by 0.1825 from 656 to 486 nm, for an Abbe number of 9.8, which doesn't count, since the crystal absorbs at or near those wavelengths.", "Sunlight (AM1.5G) offers 6.4 mA/cm² above the band gap of 2.48 eV, of which a film 500 nm thick on a mirror, with no reflection at its front, absorbs 4.0. With only the radiative loss of a perfect absorber with that gap, a film's efficiency would be 7.9%."], "on_the_method": {"known_error": "We have no test with 4f electrons held in the core, and in our tests on 54 other crystals with direct gaps over 1.2 eV, it missed the refractive index measured below the gap by 3% on average."}}, "run_times": {"this_property": ["Our DFT code, HSE06 single point with band energies (24 atoms, 36 k-points, bands at 4 k-points): 6.8 min on 16 vCPUs (AMD EPYC).", "Our DFT code, r²SCAN single point with independent-particle optics, 2 runs (24 atoms, 45 k-points): 51 s (1 k-point for the optics, 69 empty bands) and 26 min (125 empty bands) on 4 vCPUs (AMD EPYC).", "Together these used 3.6 vCPU-hours."]}}